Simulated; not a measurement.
{"formula": "Y5NiRu4", "space_group": "P4/mmm", "property": "Mössbauer parameters", "of": {"nucleus": "99Ru"}, "method": {"name": "r²SCAN", "program": "dft", "known_error": "In our tests its isomer shifts missed 11 measured ones by 0.06 mm/s on average, of a range of 1.9."}, "notes": ["The parameters are for atoms at rest. Velocities are for the γ ray of 89.4 keV. The coupling is eQVzz, for the excited level's tabulated quadrupole moment Q of +231 mb (Stone, IAEA, INDC(NDS)-0833, 2021). A site's number counts its element's sites in the structure's order.", "The isomer shift is against Ru metal, from the density at the nucleus by a straight line that is fitted to the measured shifts of 11 sites. Four of those are complex ions, which we calculated in salts of our own choice. We haven't compared this nucleus's calculated couplings with measured ones."], "caution": "Some of these results are doubtful; see the notes after them.", "values": {"sites": {"Ru1": {"isomer_shift_mm_per_s": -0.21, "quadrupole_coupling_mm_per_s": -0.02}, "Ru2": {"isomer_shift_mm_per_s": -0.16, "quadrupole_coupling_mm_per_s": 0.11, "Vzz_1e21_V_per_m2": 1.46, "asymmetry": 0, "Vzz_axis": "along c"}}, "mean_isomer_shift_mm_per_s": -0.18}, "structure": {"cell": {"a": 3.398, "c": 16.836}, "sites": [["Y", "1a", 0, 0, 0], ["Y", "2g", 0, 0, 0.2008], ["Y", "2g", 0, 0, 0.4001], ["Ni", "1d", 0.5, 0.5, 0.5], ["Ru", "2h", 0.5, 0.5, 0.1008], ["Ru", "2h", 0.5, 0.5, 0.3045]], "relaxed_in": "r²SCAN", "starting_structure": "a calculated one from the Alexandria database"}, "ground_state": {"method": "r²SCAN", "program": "dft", "energy_above_hull_meV_per_atom": 18, "magnetic_order": "none"}, "notes_on_the_results": {"notes": ["At Ru1, a coarser mesh of k-points changes the quadrupole coupling by 0.01 mm/s.", "So its gradient, in 10²¹ V/m², isn't given as a value: Vzz = −0.20 along c and η = 0.", "At Ru2, a coarser mesh of k-points changes the quadrupole coupling by 0.01 mm/s.", "By Löwdin's projections, Ru1's d orbitals hold 7.57 electrons, and dxy + dx²−y² − (dxz + dyz)/2 − dz² is 0.00, with z along the axis of Vzz; Ru2's d orbitals hold 7.56 electrons, and dxy + dx²−y² − (dxz + dyz)/2 − dz² is −0.01, with z along the axis of Vzz. These counts move charge from anions to cations, so they compare only between sites with like neighbours, and to about 0.03 electron. A positive imbalance makes Vzz more positive, but uneven p orbitals, which aren't counted, often outweigh it."]}, "run_times": {"this_property": ["r²SCAN single point with electric field gradients, 2 runs (10 atoms): 12 s (1,014 k-points) and 21 s (2,028 k-points) on 16 vCPUs (AMD EPYC).", "r²SCAN single point (10 atoms, 484 k-points): 32 s on 4 vCPUs (AMD EPYC).", "Together these used 11 vCPU-minutes."]}}